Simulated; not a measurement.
{"material": "amorphous Zn₅₅Sn₄₅ oxide", "nominal_atomic_percent": {"O": 59.18, "Sn": 18.37, "Zn": 22.45}, "how_its_cells_were_made": "The learned potential PET-MAD-S 1.6 cooled 6 melts of about 98 atoms (starting temperature 2800 to 3500 K) at 62 to 77 K/ps, with its pressure corrected to DFT's, to 45% of their starting temperature, and then to 300 K in a few ps. VASP, in r²SCAN+rVV10 without spin, then relaxed each glass's atoms and volume at 0 K. Springs kept the hot anions from pairing. So fast a quench leaves more disorder than a real glass has, and the composition may really crystallise or unmix.", "cell": "Number 5 of 6. One cell's values scatter about the glass's.", "atoms_in_the_cell": {"O": 58, "Sn": 18, "Zn": 22}, "structure": {"method": "A learned potential's quench, last relaxed in r²SCAN+rVV10 by our DFT code.", "cubic_cell_side_angstrom": 10.608, "positions_angstrom": {"O": [[8.9, 5.96, 1.12], [10.42, 9.41, 7.24], [9.92, 4.51, 9.6], [9.82, 4.67, 6.6], [6.96, 4.29, 1.84], [9.54, 7.53, 9.52], [1.33, 3.77, 4.7], [8.22, 0.07, 2.84], [4.07, 4.96, 1.25], [4.05, 2.53, 6.91], [0.9, 6.69, 7.4], [7.21, 1.06, 0.07], [0.89, 7.7, 1.96], [5.66, 9.31, 3.82], [3.23, 0.34, 0.82], [3.59, 7.93, 1.23], [6.95, 9.01, 6.19], [4.07, 7.01, 3.97], [6.56, 4.4, 6.86], [1.77, 0.92, 5.67], [2.08, 2.7, 0.0], [1.33, 4.53, 1.99], [2.58, 9.73, 3.72], [4.26, 9.54, 6.87], [6.55, 1.14, 7.44], [4.77, 2.68, 9.62], [6.24, 7.94, 9.2], [2.89, 5.38, 6.32], [8.4, 7.85, 3.37], [10.08, 1.82, 4.1], [9.5, 2.91, 1.44], [4.53, 5.3, 8.74], [6.47, 7.27, 1.56], [4.82, 10.31, 9.34], [8.11, 6.73, 7.32], [1.99, 0.82, 8.63], [3.15, 7.92, 9.05], [8.03, 9.86, 8.59], [0.93, 6.98, 4.64], [1.81, 5.93, 10.03], [1.78, 2.04, 2.74], [9.96, 0.77, 10.09], [0.28, 0.02, 1.89], [8.54, 8.97, 0.95], [4.11, 3.86, 3.87], [6.57, 6.04, 4.38], [7.68, 3.13, 9.2], [7.01, 2.69, 4.7], [1.66, 3.97, 8.14], [9.17, 4.73, 3.89], [9.61, 1.75, 7.47], [5.04, 6.83, 6.58], [6.99, 5.51, 9.88], [1.18, 9.4, 10.1], [5.5, 9.96, 1.33], [4.34, 1.15, 4.44], [4.8, 2.24, 1.83], [10.47, 9.52, 4.33]], "Sn": [[8.26, 1.24, 8.87], [8.34, 4.12, 0.24], [0.94, 5.36, 5.8], [6.06, 9.76, 7.84], [5.75, 7.8, 5.05], [7.86, 5.89, 2.85], [1.92, 7.71, 0.21], [1.37, 0.71, 0.2], [9.97, 8.84, 2.5], [6.31, 6.08, 7.93], [2.73, 6.07, 8.21], [6.99, 9.16, 2.37], [7.85, 7.32, 10.5], [5.18, 1.05, 0.25], [2.98, 2.6, 8.61], [1.01, 0.5, 3.82], [3.1, 3.43, 2.08], [0.03, 3.5, 3.13]], "Zn": [[0.49, 0.64, 7.08], [8.24, 1.4, 4.17], [3.43, 10.38, 5.44], [10.34, 3.41, 8.01], [5.64, 1.69, 5.73], [4.79, 8.57, 10.47], [2.99, 2.66, 5.18], [5.91, 3.2, 3.15], [8.64, 8.57, 7.08], [2.31, 7.77, 3.47], [3.02, 9.75, 8.42], [0.9, 4.37, 0.08], [9.78, 6.08, 8.24], [4.34, 5.35, 5.09], [5.95, 3.01, 8.01], [4.1, 10.56, 2.74], [8.91, 0.99, 1.22], [0.48, 8.32, 5.87], [10.01, 9.38, 9.3], [8.08, 4.35, 5.65], [4.62, 6.55, 2.15], [5.21, 4.61, 10.44]]}}, "density": {"method": "The volume that VASP's r²SCAN+rVV10 gave after the learned potential's quench.", "known_error": "It was 4% from the measured density (root mean square) in 45 oxide glasses and dense films.", "g_per_cm3": 6.26}, "thermal_conductivity": {"method": "Calculated by the harmonic theory of Allen and Feldman, in r²SCAN+rVV10 without spin, by our plane-wave PAW DFT code. That relaxed the cell's atoms again at its volume, to 0.003 eV/Å, and found its force constants by perturbation theory, at 500 eV and Γ. They were interpolated to 4×4×4 wavevectors, with the long-ranged forces of the Born charges. A mode's diffusivity sums its couplings to the others by the heat flux, and we gave that sum's delta function a Gaussian's standard deviation of 1 meV, which is four spacings of the lower half of the modes. The modes have Bose–Einstein statistics, and the structure is frozen at every temperature. Anharmonicity, the long free paths of sound waves, any electrons' heat and a film's interfaces are left out.", "known_error": "It usually reads low, and it failed its check on films. For about 55 bulk oxide glasses at room temperature, it gave a median 0.8 of the measured value, and 0.65 to 1.1 for eight in ten. About a quarter of those were measured as diffusivities, which we multiplied by our own heat capacities. For 19 oxide and nitride films the median was 0.8 too, but that range was 0.5 to 1.6, and it predicted the changes between one laboratory's films no better than assuming none. In–Zn and In–Ga–Zn oxides read 0.45 to 0.75, and no oxide of Hf or Zr could be checked. Other temperatures are nearly unchecked, and the cold values can be much lower still, as Si₃N₄'s was at 100 K.", "at_300_k_w_per_m_k": 0.786, "along_x_y_and_z_at_300_k_w_per_m_k": [0.818, 0.765, 0.774], "by_temperature_w_per_m_k": {"100 K": 0.445, "150 K": 0.582, "200 K": 0.676, "250 K": 0.74, "300 K": 0.786, "400 K": 0.84, "500 K": 0.87, "600 K": 0.888}}, "dielectric_response": {"method": "Perturbation theory in r²SCAN+rVV10 by our DFT code, on a shifted 2×2×2 mesh, with the ions' part from the harmonic modes at Γ. One soft mode can dominate that part in a cell.", "known_error": "These weren't themselves checked against measurements. In 356 oxide cells both constants were a median 2% above those of a method in VASP, whose static constant erred by about 25% against measured oxides. That one was 1.6 to 1.8 times too high for five of nine films with much La or Zr, and only 0.4 to 0.6 of the four highest measured constants, those of Nb₂O₅, SrTa₂O₆, LaLuO₃ and a bismuth borate.", "electronic_dielectric_constant": 4.29, "static_dielectric_constant": 15.2, "mean_born_charges_e": {"O": -2.07, "Sn": 4.0, "Zn": 2.2}}, "run_times": ["r²SCAN+rVV10 relaxation, perturbation theory with a field and Allen–Feldman sums in our DFT code (98 atoms): 379 s on 16 vCPUs (AMD EPYC)."]}